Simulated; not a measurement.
{"material": "amorphous La₀.₇Si₀.₃O₁.₆₅ on monolayer MoSe₂", "family": "amorphous insulators on monolayer channels", "design": {"channel": "MoSe2", "host": "La", "guest": "Si", "share": 0.3, "nitrogen": 0}, "what": "one periodic stack of amorphous La₀.₇Si₀.₃O₁.₆₅ and monolayer MoSe₂, with two interfaces", "formula": "La30Mo12H8O75Se24Si13", "method": "A stack is periodic, with one perfect trigonal prismatic sheet of 12 formula units between the two faces of a film of the insulator. The film was melted and quenched alone by the learned potential PET-MAD, with every mass set to 25 u, and four hydrogens on each face, which extra anions balance (two H₂O in an oxide). Restraints kept it within 21 Å, the anions apart, and each hydrogen on an anion near its face. That potential, with D3's dispersion, laid the sheet on the film and set the stack's height. Then r²SCAN+rVV10 relaxed its atoms for up to about eight steps at Γ, and r²SCAN at one other k-point lined up the sheet and the film's middle by the potentials at their atoms. The insulator's edges are medians over 6 cells of the glass alone, which PET-MAD quenched and r²SCAN relaxed. They are from PBE0 with 1/ε∞ of exact exchange, in one snapshot of PET-MAD's zero-point and 300 K vibrations. The sheet is cut from the 2H crystal, as r²SCAN+rVV10 relaxes that. Its edges are the free sheet's in HSE06, each moved as spin–orbit coupling moves r²SCAN's. The code is our DFT code, but for the crystal, the spin–orbit shifts and the glass's ε∞, which are VASP's.", "check_against_measurements": {"summary": "This method failed its check, against 20 barriers for holes by photoemission on MoS₂ and WS₂ of one or more layers. A change of insulator was 1.31 eV off (root mean square), where 0.5 was allowed and predicting no change gives 1.28. The values were 1.0 eV off, and the worst, one each of TiO₂ and ZnO, 2.5 eV. Three changes of channel on silica were 0.95 eV off, against 0.57. Six conduction edges by internal photoemission were from 0.4 eV too low to 1.4 eV too high. These figures are from before hydrogen was tethered to the anions in the melt. The channel's gap, which the barrier for electrons subtracts, is unchecked, as are the density, the permittivity and the bonds.", "properties": {}}, "caveats": ["The barriers rest on the dipoles of the film's faces, which the potential and the assumed amount of hydrogen set, and the standard errors leave that out. The potential feels no long-range field, and nothing keeps a film unpolarised. So a stack's barriers are for the film's middle, between faces whose own can differ by 2 eV. An insulator that is grown on a sheet may meet it quite differently, and its screening of the sheet's gap isn't included.", "A stack has a gap if r²SCAN gives it over 0.3 eV at its one k-point. The others are averaged in, and the mean is unsound if they are the majority.", "By our own rule, a cell is partly crystallised if its cations' strongest Bragg peak is over half a perfect crystal's. Glassy ones have 0.15 to 0.4 of it, and some lie between.", "The hybrid's gaps of these glasses can miss those of real films by about 2 eV either way. Silica's is 9.9 eV against a measured 8.9 (Afanas'ev and Stesmans, 2000).", "The quick quench leaves defects in some films, such as molecules of water, or silicon with under four anions."], "this_stack": {"electron_barrier_ev": 3.242, "hole_barrier_ev": 0.987, "r2scan_gap_at_one_k_point_ev": 1.581}, "mean_of_all_stacks": {"electron_barrier_ev": 3.182, "hole_barrier_ev": 1.05, "percent_with_a_gap": 100.0}, "partly_crystallised": false, "strongest_bragg_peak_of_the_cations": 0.235, "closest_pair_across_without_hydrogen": {"atoms": "Se–O", "angstrom": 2.87}, "hydrogens_on_no_anion": 0, "oxygens_with_two_or_more_hydrogens": 0, "silicons_with_under_four_anions": 0, "quench_ps": 15.3, "structure_from_learned_potential": {"lattice_angstrom": [[11.46, 0.0, 0.0], [-5.73, 9.924, 0.0], [0.0, 0.0, 25.031]], "sites_fractional": [["Mo", 0.1579, 0.6594, 0.0517], ["Se", 0.8233, 0.3237, 0.9857], ["Se", 0.8261, 0.3254, 0.1182], ["Mo", 0.3229, 0.9895, 0.0543], ["Se", 0.9907, 0.6589, 0.986], ["Se", 0.9916, 0.6577, 0.1184], ["Mo", 0.1604, 0.1585, 0.052], ["Se", 0.8236, 0.8231, 0.988], ["Se", 0.8251, 0.825, 0.1196], ["Mo", 0.3251, 0.492, 0.0521], ["Se", 0.992, 0.157, 0.9866], ["Se", 0.9934, 0.1607, 0.1161], ["Mo", 0.4917, 0.8247, 0.0528], ["Se", 0.1592, 0.4923, 0.9852], ["Se", 0.1568, 0.4931, 0.1167], ["Mo", 0.4916, 0.3247, 0.0534], ["Se", 0.1586, 0.9905, 0.9866], ["Se", 0.1567, 0.9917, 0.1196], ["Mo", 0.6577, 0.6578, 0.0537], ["Se", 0.3267, 0.3254, 0.9861], ["Se", 0.3248, 0.3254, 0.1185], ["Mo", 0.8242, 0.99, 0.0529], ["Se", 0.4926, 0.6587, 0.9868], ["Se", 0.4898, 0.6577, 0.1191], ["Mo", 0.6584, 0.1572, 0.053], ["Se", 0.3259, 0.8265, 0.9867], ["Se", 0.324, 0.8227, 0.1191], ["Mo", 0.8253, 0.492, 0.0522], ["Se", 0.4879, 0.1545, 0.9892], ["Se", 0.4922, 0.1579, 0.1196], ["Mo", 0.9911, 0.8242, 0.0531], ["Se", 0.6573, 0.4915, 0.9871], ["Se", 0.6596, 0.4912, 0.1192], ["Mo", 0.9919, 0.3263, 0.0511], ["Se", 0.659, 0.9912, 0.9867], ["Se", 0.658, 0.991, 0.1189], ["O", 0.7286, 0.7562, 0.3229], ["O", 0.5845, 0.2472, 0.8842], ["O", 0.8954, 0.3018, 0.7459], ["La", 0.2827, 0.5274, 0.6147], ["Si", 0.6308, 0.8128, 0.5693], ["La", 0.6161, 0.5051, 0.6394], ["La", 0.1674, 0.823, 0.4477], ["O", 0.0559, 0.9752, 0.2845], ["Si", 0.4692, 0.0536, 0.4614], ["La", 0.2709, 0.7788, 0.7175], ["O", 0.4121, 0.9727, 0.405], ["O", 0.3142, 0.2764, 0.4255], ["Si", 0.7855, 0.8414, 0.8416], ["Si", 0.0397, 0.0009, 0.521], ["O", 0.7972, 0.2746, 0.6214], ["Si", 0.7041, 0.8745, 0.3416], ["O", 0.6724, 0.7287, 0.61], ["O", 0.5497, 0.4323, 0.7922], ["O", 0.629, 0.8075, 0.8454], ["O", 0.5566, 0.1162, 0.2911], ["La", 0.9604, 0.5041, 0.642], ["O", 0.9731, 0.7727, 0.7132], ["Si", 0.9843, 0.4548, 0.7754], ["La", 0.6281, 0.1851, 0.6863], ["O", 0.4622, 0.2802, 0.7048], ["O", 0.1492, 0.9481, 0.374], ["O", 0.2069, 0.4081, 0.2304], ["La", 0.5698, 0.556, 0.3516], ["O", 0.0464, 0.5737, 0.7331], ["O", 0.8476, 0.4614, 0.4933], ["La", 0.7756, 0.0399, 0.4546], ["O", 0.4624, 0.735, 0.5658], ["O", 0.891, 0.9691, 0.8771], ["La", 0.806, 0.1788, 0.3064], ["O", 0.2408, 0.9368, 0.6419], ["O", 0.6715, 0.8055, 0.5071], ["La", 0.4082, 0.1749, 0.3454], ["O", 0.9548, 0.2235, 0.8604], ["O", 0.8626, 0.6164, 0.5996], ["La", 0.3929, 0.9124, 0.5896], ["La", 0.0038, 0.8414, 0.6268], ["La", 0.9294, 0.1699, 0.5969], ["O", 0.2358, 0.3332, 0.8407], ["O", 0.9829, 0.6236, 0.4049], ["La", 0.657, 0.8679, 0.6945], ["La", 0.443, 0.7061, 0.4668], ["Si", 0.0841, 0.2962, 0.8228], ["O", 0.9287, 0.9695, 0.5677], ["O", 0.3683, 0.5272, 0.3949], ["O", 0.1089, 0.4449, 0.804], ["O", 0.8359, 0.8506, 0.7814], ["O", 0.8389, 0.0059, 0.3653], ["La", 0.1104, 0.1686, 0.2367], ["O", 0.2363, 0.6808, 0.4832], ["La", 0.7836, 0.633, 0.5097], ["Si", 0.0432, 0.6236, 0.3457], ["O", 0.9685, 0.468, 0.3256], ["La", 0.7928, 0.6008, 0.7636], ["O", 0.3153, 0.4541, 0.4936], ["O", 0.5668, 0.0119, 0.493], ["O", 0.07, 0.422, 0.5733], ["O", 0.0001, 0.0468, 0.4659], ["O", 0.4157, 0.652, 0.2916], ["La", 0.0739, 0.9754, 0.7612], ["La", 0.192, 0.4638, 0.3197], ["O", 0.0309, 0.7323, 0.3073], ["O", 0.7851, 0.703, 0.8623], ["O", 0.6772, 0.0081, 0.7784], ["O", 0.7714, 0.2052, 0.3969], ["La", 0.6922, 0.2645, 0.5411], ["O", 0.2336, 0.9085, 0.7889], ["O", 0.68, 0.9591, 0.5961], ["O", 0.3258, 0.1912, 0.7986], ["La", 0.4, 0.2921, 0.5163], ["O", 0.6149, 0.4325, 0.5476], ["O", 0.4392, 0.7793, 0.784], ["Si", 0.5642, 0.8946, 0.8172], ["La", 0.0444, 0.4459, 0.4871], ["O", 0.0499, 0.2004, 0.768], ["O", 0.1243, 0.3442, 0.416], ["O", 0.2016, 0.6812, 0.6315], ["La", 0.7392, 0.2112, 0.8381], ["La", 0.4294, 0.5617, 0.7728], ["O", 0.2052, 0.6778, 0.3527], ["O", 0.6696, 0.5516, 0.431], ["O", 0.6005, 0.3761, 0.3394], ["O", 0.5038, 0.1581, 0.6052], ["O", 0.5411, 0.217, 0.4544], ["O", 0.0322, 0.2392, 0.3095], ["O", 0.6222, 0.6437, 0.7207], ["Si", 0.2793, 0.3962, 0.4327], ["La", 0.3695, 0.0411, 0.8524], ["Si", 0.4749, 0.28, 0.77], ["Si", 0.1257, 0.897, 0.3105], ["O", 0.3534, 0.6036, 0.7005], ["La", 0.7596, 0.4038, 0.4018], ["La", 0.0776, 0.1149, 0.3747], ["O", 0.2785, 0.9467, 0.2902], ["O", 0.34, 0.0076, 0.5008], ["O", 0.5317, 0.9792, 0.8606], ["La", 0.291, 0.1628, 0.6412], ["O", 0.0721, 0.3228, 0.6722], ["O", 0.0826, 0.0494, 0.6788], ["O", 0.033, 0.8537, 0.5135], ["O", 0.8658, 0.2163, 0.5136], ["O", 0.2739, 0.2455, 0.3116], ["O", 0.7483, 0.4461, 0.6939], ["O", 0.8722, 0.4529, 0.8144], ["O", 0.5496, 0.1897, 0.7797], ["O", 0.6488, 0.9375, 0.2967], ["O", 0.878, 0.1089, 0.2278], ["O", 0.5888, 0.825, 0.3903], ["Si", 0.9714, 0.2239, 0.717], ["O", 0.8503, 0.0907, 0.6902], ["O", 0.4924, 0.9337, 0.6773], ["La", 0.4244, 0.8657, 0.321], ["O", 0.1817, 0.1173, 0.5477], ["O", 0.3843, 0.3835, 0.6052], ["H", 0.5298, 0.1164, 0.2546], ["H", 0.8101, 0.0304, 0.2094], ["H", 0.2543, 0.4654, 0.2006], ["H", 0.4542, 0.6625, 0.2565], ["H", 0.2709, 0.2729, 0.827], ["H", 0.9095, 0.0628, 0.8714], ["H", 0.5938, 0.3327, 0.8937], ["H", 0.7603, 0.6717, 0.8985]]}, "structure_after_r2scan": {"lattice_angstrom": [[11.46, 0.0, 0.0], [-5.73, 9.924, 0.0], [0.0, 0.0, 25.031]], "sites_fractional": [["Mo", 0.1354, 0.6157, 0.0479], ["Se", 0.8013, 0.2817, 0.982], ["Se", 0.804, 0.2836, 0.115], ["Mo", 0.3014, 0.9476, 0.0501], ["Se", 0.9682, 0.6161, 0.9818], ["Se", 0.969, 0.6154, 0.1148], ["Mo", 0.1372, 0.1157, 0.0476], ["Se", 0.8015, 0.7825, 0.9838], ["Se", 0.803, 0.7827, 0.1159], ["Mo", 0.3013, 0.4494, 0.0481], ["Se", 0.9692, 0.1158, 0.9822], ["Se", 0.9722, 0.1179, 0.1135], ["Mo", 0.4698, 0.7835, 0.0491], ["Se", 0.1357, 0.4495, 0.9809], ["Se", 0.1343, 0.4497, 0.1141], ["Mo", 0.4699, 0.2831, 0.049], ["Se", 0.1369, 0.9482, 0.982], ["Se", 0.1348, 0.9495, 0.1155], ["Mo", 0.6352, 0.6152, 0.0497], ["Se", 0.3043, 0.2832, 0.9816], ["Se", 0.3021, 0.283, 0.1145], ["Mo", 0.8027, 0.9498, 0.0493], ["Se", 0.4699, 0.6169, 0.9825], ["Se", 0.4674, 0.6151, 0.1153], ["Mo", 0.6361, 0.1153, 0.0494], ["Se", 0.3037, 0.7836, 0.9823], ["Se", 0.3013, 0.7803, 0.1157], ["Mo", 0.8016, 0.4492, 0.0483], ["Se", 0.4672, 0.1134, 0.9845], ["Se", 0.4693, 0.1158, 0.116], ["Mo", 0.9692, 0.7825, 0.0489], ["Se", 0.6349, 0.4499, 0.9824], ["Se", 0.6365, 0.4489, 0.1157], ["Mo", 0.9698, 0.2836, 0.0478], ["Se", 0.6367, 0.9499, 0.9828], ["Se", 0.6364, 0.9495, 0.1161], ["O", 0.7376, 0.772, 0.3219], ["O", 0.5731, 0.2561, 0.8858], ["O", 0.898, 0.3127, 0.7483], ["La", 0.29, 0.5399, 0.6131], ["Si", 0.6331, 0.8243, 0.571], ["La", 0.6174, 0.5081, 0.64], ["La", 0.171, 0.8347, 0.4481], ["O", 0.0636, 0.9867, 0.2819], ["Si", 0.4724, 0.0638, 0.4631], ["La", 0.2788, 0.785, 0.7188], ["O", 0.4132, 0.9793, 0.4074], ["O", 0.3199, 0.2905, 0.4257], ["Si", 0.8084, 0.8678, 0.8381], ["Si", 0.0425, 0.0091, 0.5224], ["O", 0.8066, 0.2851, 0.6219], ["Si", 0.7124, 0.8899, 0.341], ["O", 0.6666, 0.7347, 0.6125], ["O", 0.5588, 0.4389, 0.8038], ["O", 0.674, 0.8657, 0.8594], ["O", 0.5655, 0.1326, 0.2949], ["La", 0.9659, 0.5136, 0.6436], ["O", 0.972, 0.7828, 0.7142], ["Si", 0.9863, 0.4645, 0.7786], ["La", 0.6472, 0.1861, 0.6895], ["O", 0.4465, 0.3218, 0.713], ["O", 0.1553, 0.9628, 0.3735], ["O", 0.2215, 0.4225, 0.2274], ["La", 0.5807, 0.5742, 0.3544], ["O", 0.0466, 0.5842, 0.7367], ["O", 0.8538, 0.4727, 0.4951], ["La", 0.7811, 0.0504, 0.4559], ["O", 0.4644, 0.7496, 0.5661], ["O", 0.9478, 0.9912, 0.864], ["La", 0.8148, 0.1972, 0.3082], ["O", 0.2492, 0.9496, 0.6459], ["O", 0.6739, 0.8145, 0.5088], ["La", 0.4144, 0.1884, 0.3481], ["O", 0.9528, 0.2297, 0.8637], ["O", 0.8657, 0.626, 0.6023], ["La", 0.4026, 0.9276, 0.5923], ["La", 0.0145, 0.853, 0.6275], ["La", 0.9365, 0.178, 0.5988], ["O", 0.2316, 0.3381, 0.8464], ["O", 0.9923, 0.6337, 0.4041], ["La", 0.6581, 0.8652, 0.6988], ["La", 0.4472, 0.7222, 0.4672], ["Si", 0.0826, 0.3038, 0.8262], ["O", 0.9286, 0.9733, 0.5684], ["O", 0.3757, 0.5424, 0.3952], ["O", 0.1099, 0.4536, 0.8075], ["O", 0.8237, 0.8678, 0.7749], ["O", 0.8462, 0.0214, 0.3655], ["La", 0.1142, 0.182, 0.238], ["O", 0.2389, 0.6921, 0.4831], ["La", 0.7872, 0.6446, 0.5126], ["Si", 0.0522, 0.6355, 0.3447], ["O", 0.9782, 0.4811, 0.323], ["La", 0.7958, 0.605, 0.7632], ["O", 0.3187, 0.468, 0.4941], ["O", 0.5709, 0.0222, 0.4945], ["O", 0.0774, 0.4334, 0.5747], ["O", 0.0061, 0.0578, 0.4671], ["O", 0.4248, 0.6659, 0.2891], ["La", 0.074, 0.9838, 0.7609], ["La", 0.2033, 0.4787, 0.319], ["O", 0.0405, 0.7462, 0.3069], ["O", 0.8063, 0.7261, 0.8553], ["O", 0.6811, 0.0306, 0.7818], ["O", 0.7802, 0.2202, 0.3982], ["La", 0.6974, 0.274, 0.5427], ["O", 0.234, 0.9138, 0.7884], ["O", 0.6841, 0.9716, 0.5974], ["O", 0.3265, 0.2002, 0.8039], ["La", 0.3999, 0.2999, 0.5169], ["O", 0.6165, 0.4383, 0.5477], ["O", 0.4761, 0.7792, 0.7881], ["Si", 0.5812, 0.9102, 0.8219], ["La", 0.0495, 0.4556, 0.4879], ["O", 0.0514, 0.2107, 0.7706], ["O", 0.1309, 0.3583, 0.415], ["O", 0.2031, 0.6923, 0.6338], ["La", 0.7359, 0.2228, 0.8397], ["La", 0.4256, 0.5486, 0.7687], ["O", 0.2148, 0.6901, 0.3511], ["O", 0.6795, 0.5673, 0.4328], ["O", 0.6058, 0.3915, 0.3414], ["O", 0.5145, 0.1728, 0.6122], ["O", 0.544, 0.2269, 0.4542], ["O", 0.0398, 0.2544, 0.3086], ["O", 0.6229, 0.6383, 0.7216], ["Si", 0.2855, 0.4112, 0.433], ["La", 0.3628, 0.0429, 0.8525], ["Si", 0.4749, 0.294, 0.7744], ["Si", 0.1344, 0.9113, 0.31], ["O", 0.363, 0.6195, 0.6992], ["La", 0.7667, 0.4187, 0.4038], ["La", 0.084, 0.129, 0.3757], ["O", 0.2882, 0.9624, 0.2906], ["O", 0.3453, 0.0214, 0.5035], ["O", 0.5242, 0.981, 0.8622], ["La", 0.3003, 0.1765, 0.6454], ["O", 0.0755, 0.3325, 0.6748], ["O", 0.0851, 0.0614, 0.6788], ["O", 0.0379, 0.8631, 0.5141], ["O", 0.8721, 0.2253, 0.5149], ["O", 0.2772, 0.2554, 0.3117], ["O", 0.7465, 0.4458, 0.6962], ["O", 0.8741, 0.4609, 0.8183], ["O", 0.5486, 0.2019, 0.7771], ["O", 0.6581, 0.9519, 0.2951], ["O", 0.8808, 0.1278, 0.224], ["O", 0.5961, 0.839, 0.3895], ["Si", 0.9731, 0.2337, 0.7192], ["O", 0.8483, 0.1022, 0.6925], ["O", 0.4976, 0.9386, 0.6809], ["La", 0.4332, 0.8802, 0.3218], ["O", 0.1824, 0.1253, 0.551], ["O", 0.3855, 0.3909, 0.6045], ["H", 0.5371, 0.1313, 0.2585], ["H", 0.8077, 0.0366, 0.2194], ["H", 0.3044, 0.4941, 0.213], ["H", 0.4899, 0.695, 0.2605], ["H", 0.2682, 0.2789, 0.8332], ["H", 0.9462, 0.0774, 0.8678], ["H", 0.5766, 0.3371, 0.8717], ["H", 0.7968, 0.7014, 0.8926]]}, "definitions": "The barrier for holes is the channel's valence edge less the insulator's, and that for electrons is the insulator's conduction edge less the channel's. By our own rule, the glass's valence edge passes over one filled level for every 20 anions, which in oxides usually puts it 0.2 to 0.7 eV under the highest, and with nitrogen can put it further. Its conduction edge passes over up to as many empty levels that are spread over fewer than ten atoms.", "run_times": ["r²SCAN and HSE06 on the channel in our DFT code, 2 runs (3 to 12 atoms): 10 to 58 s each on 16 vCPUs (AMD EPYC).", "melt, quench and vibrations of the glass with PET-MAD, 6 runs (98 atoms): 1,743 to 2,119 s each on 4 vCPUs (AMD EPYC).", "r²SCAN relaxation of the glass in our DFT code, 6 runs (98 atoms): 202 to 848 s each on 16 vCPUs (AMD EPYC, Intel Xeon).", "levels of the glass in our DFT code, once with HSE06 and twice with dielectric-dependent PBE0, 6 runs (98 atoms): 207 to 514 s each on 16 vCPUs (AMD EPYC).", "melt and quench of the film with PET-MAD, 16 runs (126 atoms): 1,905 to 2,427 s each on 4 vCPUs (AMD EPYC).", "relaxation of the sheet on the film with PET-MAD and D3, 16 runs (162 atoms): 372 to 684 s each on 4 vCPUs (AMD EPYC).", "r²SCAN+rVV10 relaxation of the stack in our DFT code, 15 runs (162 atoms): 91 to 214 s each on 16 vCPUs (AMD EPYC, Intel Xeon).", "r²SCAN+rVV10 relaxation of the stack in our DFT code, with no result as it stopped with an error, 2 runs: 268 to 333 s each on 16 vCPUs (AMD EPYC)."]}